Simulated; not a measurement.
{"subject": "Segregation of Ta in place of Al to the (112)[1-10] symmetric tilt boundary of CuAl2 (θ phase)", "series": ["Guests in place of Al at the (112)[1-10] symmetric tilt boundary of CuAl2 (θ phase), in which the guest changes", "Ta in place of Al at the grain boundaries of CuAl2 (θ phase), in which the boundary changes"], "method": "Plane-wave PAW r²SCAN, at a cutoff of 450 eV, with no spin–orbit coupling, zero-point energy or entropy. The periodic cell has 138 sites and one guest for every 0.83 nm² of the boundary, 9.8 Å from its images. Its size is fixed, and its second boundary, whose atoms are held, is 12.1 Å away. The learned potential PET-MAD proposed forms at the boundary from 124 starts. r²SCAN relaxed 8 of those forms, mostly the likeliest to be lowest. The perfect crystal, in a cell of 96 sites, was searched likewise. Throughout, the perfect crystal included, the guest replaces one Al atom. It may prefer another sort of site, which isn't compared here. A guest beside a vacancy wasn't tried, and a large one may lie lower there. Relaxations ran to 0.015 eV/Å, looser than the program's default, on 6 k-points with a Gaussian smearing of 0.25 eV. Each energy is a single point on 31 k-points, at a smearing of 0.15 eV, with a search for lower electronic states, extrapolated to no smearing. In those the program solves a few k-points and interpolates to the rest, which isn't its default, and the search's trials take a coarser mesh. The other cells' meshes are about as dense. The other methods are such single points on r²SCAN's lowest structures, scaled to their own volume of CuAl2: PBEsol (360 eV, lengths × 1.0011) and RPBE (360 eV, lengths × 1.0199). Neighbours are an element's atoms up to 1.25 times as far as its nearest. A Bader charge is left out where the program warned that the basins are ill-defined. A segregation energy is a form's energy less that of the guest's lowest form in the perfect crystal, so a negative one means that the boundary binds it. Whether the guest would dissolve or precipitate isn't tested.", "known_errors": "In our tests on 6 cases in conducting compounds, twice the area moved the lowest segregation energy by 0.03 eV on average (3% of the mean size, and at most 0.05 eV), and the change in the work of separation by 0.02 eV on average (2% of the mean size, and at most 0.03 eV). Harder searches on other potentials found a form over 0.05 eV lower, in the bulk or at the boundary, in 1 of 20 random cases, and on the faces in 1 of 20. The wider cells were of NiAl, RuAl and TiN, the searches were in those, ZrN and TaN, and neither had a silicide or an antisite.", "lab_check": "Too few measurements could be compared to pass or fail our segregation energies in conducting compounds. Against the only one, a loosely measured free energy in NiAl, r²SCAN bound the guest too strongly, by 438% of the measured size.", "clean_boundary": {"method": "r²SCAN", "crystal": "θ phase", "disorientation_deg": 59.03, "energy_J_m2": 0.232, "excess_volume_A": 0.06, "work_of_separation_J_m2": 2.27, "roomiest_hole_radius_A": 2.33, "roomiest_hole_radius_in_the_bulk_A": 1.85, "repeat_in_coincidence_cells": 2, "found_by": "A search of 14,672 trials on interatomic potentials, ranked by the learned PET-MAD, varied the grains' slide, the boundary's number of atoms and its repeat, at the crystal's composition. r²SCAN relaxed the lowest candidates, and this is the lowest of those that ended soundly, or the simplest that ties with it."}, "in_the_perfect_crystal": [{"form": "in place of Al", "r²SCAN": {"site_without_the_guest": {"neighbours": "4 Cu at a mean 2.56 Å and 11 Al at a mean 3.04 Å", "Voronoi_volume_A3": 15.6}, "guest_to_neighbours_A": {"Al": [2.66, 2.91, 2.92, 2.93, 2.93, 2.94, 2.95, 3.08, 3.08], "Cu": [2.7, 2.7, 2.71, 2.71]}, "guest_Voronoi_volume_A3": 16.0, "largest_move_of_the_host_A": 0.21, "guest_Bader_charge_e": 0.13}}], "at_the_boundary": [{"form": "in place of Al, 0.9 Å from the plane", "such_places_per_nm2": 1.21, "r²SCAN": {"site_without_the_guest": {"neighbours": "5 Cu at a mean 2.78 Å and 11 Al at a mean 3.05 Å", "Voronoi_volume_A3": 16.0}, "guest_to_neighbours_A": {"Al": [2.72, 2.77, 2.8, 2.81, 2.89, 2.91, 2.95, 3.12, 3.18, 3.23, 3.29], "Cu": [2.74, 2.76, 2.88, 2.9, 3.06]}, "guest_Voronoi_volume_A3": 15.9, "largest_move_of_the_host_A": 0.32, "segregation_energy_eV": -0.5}}, {"form": "in place of Al, 1.1 Å from the plane", "such_places_per_nm2": 1.21, "r²SCAN": {"site_without_the_guest": {"neighbours": "3 Cu at a mean 2.55 Å and 10 Al at a mean 2.98 Å", "Voronoi_volume_A3": 15.9}, "guest_to_neighbours_A": {"Cu": [2.64, 2.8, 2.87, 2.94, 3.2], "Al": [2.73, 2.78, 2.8, 2.84, 2.89, 2.91, 2.97, 3.05, 3.09, 3.2, 3.36]}, "guest_Voronoi_volume_A3": 16.0, "largest_move_of_the_host_A": 0.32, "segregation_energy_eV": -0.36}}, {"form": "in place of Al, 2.8 Å from the plane", "such_places_per_nm2": 1.21, "r²SCAN": {"site_without_the_guest": {"neighbours": "4 Cu at a mean 2.59 Å and 10 Al at a mean 3.00 Å", "Voronoi_volume_A3": 15.8}, "guest_off_that_site_A": 0.56, "guest_to_neighbours_A": {"Al": [2.7, 2.75, 2.79, 2.88, 2.88, 2.95, 2.97, 3.01, 3.05], "Cu": [2.75, 2.81, 2.84, 2.96]}, "guest_Voronoi_volume_A3": 16.5, "largest_move_of_the_host_A": 0.45, "segregation_energy_eV": -0.34}}, {"form": "in place of Al, 2.4 Å from the plane", "such_places_per_nm2": 1.21, "r²SCAN": {"site_without_the_guest": {"neighbours": "5 Cu at a mean 2.64 Å and 10 Al at a mean 3.01 Å", "Voronoi_volume_A3": 15.4}, "guest_to_neighbours_A": {"Cu": [2.66, 2.67, 2.74, 2.81, 2.93], "Al": [2.76, 2.79, 2.8, 2.87, 2.91, 2.93, 2.95, 3.02, 3.15, 3.17]}, "guest_Voronoi_volume_A3": 15.4, "largest_move_of_the_host_A": 0.18, "segregation_energy_eV": -0.18}}, {"form": "in place of Al, 2.4 Å from the plane", "such_places_per_nm2": 1.21, "r²SCAN": {"site_without_the_guest": {"neighbours": "5 Cu at a mean 2.61 Å and 10 Al at a mean 3.01 Å", "Voronoi_volume_A3": 15.1}, "guest_to_neighbours_A": {"Cu": [2.63, 2.68, 2.73, 2.8, 2.87], "Al": [2.72, 2.79, 2.84, 2.84, 2.95, 2.99, 3.01, 3.04, 3.07, 3.1]}, "guest_Voronoi_volume_A3": 15.3, "largest_move_of_the_host_A": 0.24, "segregation_energy_eV": -0.18}}, {"form": "in place of Al, 3.1 Å from the plane", "such_places_per_nm2": 1.21, "r²SCAN": {"site_without_the_guest": {"neighbours": "4 Cu at a mean 2.57 Å and 11 Al at a mean 3.03 Å", "Voronoi_volume_A3": 15.6}, "guest_to_neighbours_A": {"Cu": [2.68, 2.7, 2.7, 2.72], "Al": [2.7, 2.84, 2.87, 2.89, 2.93, 2.96, 2.99, 3.09, 3.11, 3.13, 3.21]}, "guest_Voronoi_volume_A3": 15.7, "largest_move_of_the_host_A": 0.14, "segregation_energy_eV": -0.17}}, {"form": "in place of Al, 1.0 Å from the plane (the roomiest site)", "such_places_per_nm2": 1.21, "r²SCAN": {"site_without_the_guest": {"neighbours": "3 Cu at a mean 2.65 Å and 9 Al at a mean 3.03 Å", "Voronoi_volume_A3": 17.6}, "guest_to_neighbours_A": {"Cu": [2.59, 2.82, 2.91], "Al": [2.73, 2.85, 2.9, 2.92, 2.92, 2.99, 3.02, 3.09, 3.09, 3.24, 3.28, 3.37]}, "guest_Voronoi_volume_A3": 17.2, "largest_move_of_the_host_A": 0.37, "segregation_energy_eV": -0.02}}, {"form": "in place of Al, 0.7 Å from the plane (the tightest site)", "such_places_per_nm2": 1.21, "r²SCAN": {"site_without_the_guest": {"neighbours": "6 Cu at a mean 2.57 Å and 6 Al at a mean 2.82 Å", "Voronoi_volume_A3": 13.7}, "guest_to_neighbours_A": {"Cu": [2.61, 2.61, 2.72, 2.73, 2.75, 2.91], "Al": [2.72, 2.77, 2.8, 2.81, 2.9, 3.0, 3.13]}, "guest_Voronoi_volume_A3": 15.2, "largest_move_of_the_host_A": 0.54, "segregation_energy_eV": 0.46}}], "lowest_form": {"segregation_energy_eV": {"r²SCAN": -0.5, "PBEsol": -0.51, "RPBE": -0.46}, "agreement": "The methods agree on the sign. In r²SCAN, PBEsol and RPBE the boundary binds the guest. They span 0.05 eV, or 10% of the largest."}, "cohesion": {"method": "The cell is parted at the weakest cut that was found for the clean boundary (others may be as weak) by 13 Å of vacuum, with a dipole correction, and relaxed. The change in the work of separation is the guest's energy on the faces less that in its lowest form at the boundary (Rice and Wang's measure), so a positive one strengthens it and a negative one embrittles it. This is ideal brittle parting, with no plasticity, and it matters only as far as the guest gathers there. r²SCAN relaxed 4 of the potential's forms on the faces.", "lab_check": "Too few measurements could be compared to pass or fail our changes to cohesion in conducting compounds. r²SCAN had the right sign for 0 of 2 guests that mechanical tests find to strengthen NiAl's boundaries, or for 2 of 2 with the guest left where the cut finds it. No other compound was checked.", "doubts": ["Some of these results are doubtful; see the notes after them."], "with_the_guest_in_its_lowest_form_on_or_just_under_either_face": {"form": "in place of Al, 2.5 Å beneath the outermost plane of a face that ends in Al", "r²SCAN": {"site_without_the_guest": {"neighbours": "4 Cu at a mean 2.61 Å and 10 Al at a mean 3.02 Å", "Voronoi_volume_A3": 16.5}, "guest_to_neighbours_A": {"Al": [2.65, 2.73, 2.78, 2.84, 2.86, 2.97, 3.0, 3.03, 3.11, 3.16], "Cu": [2.67, 2.7, 2.78, 2.85]}, "guest_Voronoi_volume_A3": 15.8, "largest_move_of_the_host_A": 0.68, "guest_Bader_charge_e": -0.15, "change_in_work_function_eV": 0.03, "segregation_energy_eV": -0.21}, "change_in_work_of_separation_eV_per_guest": {"r²SCAN": 0.29, "PBEsol": 0.23, "RPBE": 0.25}, "at_this_coverage": {"r²SCAN": {"J_m2": 0.06, "percent_of_the_clean_work": 2.5}}, "agreement": "The methods agree on the sign. In r²SCAN, PBEsol and RPBE it raises the work of separation of the boundary. They span 0.06 eV, or 21% of the largest."}, "with_the_guest_left_where_that_cut_finds_it": {"form": "in place of Al, 1.6 Å beneath the outermost plane of a face that ends in Al, though open to the vacuum", "r²SCAN": {"site_without_the_guest": {"neighbours": "2 Cu at a mean 2.51 Å and 6 Al at a mean 2.77 Å"}, "guest_off_that_site_A": 0.95, "guest_to_neighbours_A": {"Al": [2.57, 2.59, 2.63, 2.67, 2.76, 2.78], "Cu": [2.65, 3.0, 3.1]}, "largest_move_of_the_host_A": 0.8, "change_in_work_function_eV": 0.05, "segregation_energy_eV": 1.57}, "change_in_work_of_separation_eV_per_guest": {"r²SCAN": 2.07, "PBEsol": 2.01, "RPBE": 1.69}, "at_this_coverage": {"r²SCAN": {"J_m2": 0.4, "percent_of_the_clean_work": 17.7}}, "agreement": "The methods agree on the sign. In r²SCAN, PBEsol and RPBE it raises the work of this parting, which isn't the easiest. They span 0.38 eV, or 18% of the largest."}, "notes_on_the_results": {"doubts": ["So its faces are metastable, and the value of a guest that disturbs them is unsure by up to about 0.7 eV."]}}, "structure": {"about": "The lowest form at the boundary, relaxed in r²SCAN, in Å, from the guest outwards. The boundary is normal to z.", "cell": [[8.487, 4.875, 0.0], [0.0, 9.75, 0.0], [0.0, 0.0, 24.134]], "atoms": "Ta 0.00 0.00 0.00; Al -2.23 0.49 -1.49; Cu 2.34 1.21 0.77; Cu -2.30 1.27 0.84; Al 0.88 -2.43 -0.99; Al -0.08 -2.32 1.57; Al -0.02 2.31 1.60; Cu -1.66 -2.11 -1.05; Al 2.46 -1.26 0.84; Cu -0.04 1.16 -2.65; Al 2.05 -0.17 -2.06; Al 1.29 2.46 -1.00; Cu -1.11 2.76 -0.74; Al -2.74 -1.13 0.96; Al 1.33 0.01 2.89; Al -1.34 0.02 2.93; Al -0.63 -1.23 -2.99; Cu 4.13 -0.30 -0.61; Cu 2.14 2.39 2.94; Cu -2.17 -3.68 0.85; Cu 2.08 -2.51 2.95; Cu -2.18 2.40 3.03; Cu -2.16 -2.47 3.00; Cu -0.05 -3.81 -2.78; Al -0.73 3.56 -3.04; Al -3.45 -1.45 -2.92; Al -0.01 4.78 0.39; Al 2.16 2.39 -3.57; Al 2.12 -2.56 -3.51; Al -2.11 0.97 -4.26; Al 2.95 3.74 0.98; Al -0.03 2.33 4.38; Al -4.16 -2.73 -0.58; Al 0.84 -0.14 -4.97; Al -0.04 -2.57 4.38; Cu 4.22 0.98 -2.76; Al -2.07 -4.57 -1.45; Cu 0.03 2.22 -4.93; Cu 2.07 -1.30 5.02; Cu 0.03 -2.62 -4.93; Al 2.14 4.90 -1.77; Cu -2.14 -1.27 5.07; Al -0.03 -0.03 5.69; Al 4.19 -1.22 3.66; Al 1.32 4.82 2.95; Al 2.84 1.13 5.03; Al -1.38 -4.89 3.02; Al -2.94 1.15 5.08; Al 3.50 -0.22 -4.90; Al -4.22 -3.77 2.32; Al -2.10 -1.39 -5.58; Al -2.10 -3.93 -4.27; Cu 2.08 6.01 0.75; Cu 2.09 3.56 5.04; Cu -2.17 3.58 5.10; Al 4.23 3.68 3.66; Al -2.83 -6.08 1.03; Cu -4.24 2.21 -4.88; Al 0.83 4.72 -4.94; Al -2.10 3.48 -5.60; Al -2.93 -3.72 5.07; Cu -4.21 -2.69 -4.90; Al 2.15 2.16 -6.35; Al -0.74 1.01 -7.01; Cu 0.02 -1.44 -7.02; Al 2.14 -2.71 -6.34; Cu 2.07 -0.12 7.11; Al -0.04 4.84 5.69; Cu -2.16 -0.10 7.17; Al 1.28 2.26 7.10; Al 3.49 4.65 -4.89; Al -1.39 2.31 7.17; Al 1.26 -2.62 7.09; Al 4.17 6.02 2.27; Cu 4.23 5.81 -2.76; Al -1.39 -2.55 7.18; Cu 0.03 3.44 -7.03; Al -3.62 -6.36 -2.79; Al -3.45 0.97 -6.97; Al 4.19 -1.39 6.48; Al 4.08 6.80 -0.52; Al 2.16 -0.18 -7.66; Al -0.72 -3.88 -7.02; Cu -4.22 -1.47 -6.99; Al 2.84 6.00 5.03; Al 4.21 3.49 6.47; Al -0.03 -0.21 8.50; Al -3.44 -3.91 -6.99; Cu 2.07 4.75 7.12; Al -2.10 -1.53 -8.42; Al 4.19 1.15 7.79; Cu -2.16 -4.96 7.16; Cu 0.05 -0.22 -9.08; Al 2.14 4.70 -7.66; Al -2.09 3.34 -8.42; Al 0.82 2.18 -9.11; Al 0.81 -2.72 -9.10; Al 2.79 -1.50 9.01; Cu -2.15 1.13 9.30; Al -0.04 4.55 8.49; Cu 2.13 0.99 9.35; Al -2.83 -1.29 9.28; Al 3.49 2.14 -9.07; Cu -4.22 -0.25 -9.05; Al 2.82 3.41 9.03; Al -2.09 0.98 -9.81; Al 3.47 -2.73 -9.06; Cu 0.02 4.64 -9.14; Cu -2.15 -3.78 9.30; Al 0.01 -2.66 9.92; Cu -4.21 -6.35 -6.98; Al -0.08 2.11 10.20; Al 4.19 6.01 7.80; Al 2.18 -0.37 -10.49; Al -2.11 -3.85 -9.79; Al 1.03 -0.40 11.05; Al -0.61 -1.48 -11.04; Cu -4.21 -5.14 -9.07; Cu 2.13 5.84 9.40; Cu 0.01 0.96 -11.33; Al -2.90 -6.20 9.18; Al -4.19 1.66 10.57; Al 4.20 1.72 10.57; Al -0.75 3.29 -11.10; Al 2.14 4.60 -10.48; Al -3.59 -1.51 -11.06; Al -2.06 0.22 11.54; Cu 3.55 -0.74 11.18; Cu -2.03 -2.48 11.46; Al 0.83 4.47 11.02; Cu -0.10 -3.89 -11.35; Cu -4.19 0.93 -11.24; Al 2.10 2.17 -11.83; Cu 3.26 4.23 11.27; Al 2.07 -2.78 -12.02; Cu -4.19 -3.95 -11.24; Al -2.17 -4.92 11.48; Al -3.49 -6.48 -11.04"}, "run_times": ["relaxations with the learned potential PET-MAD, which propose the guest's sites, 3 runs (96 to 138 atoms): 63 to 501 s each on 16 vCPUs (AMD EPYC, Intel Xeon).", "r²SCAN relaxation, 17 runs (96 to 138 atoms): 84 to 987 s each on 8 vCPUs (AMD EPYC, Intel Xeon, Intel Xeon 6975P-C, Intel Xeon Platinum 8488C).", "r²SCAN single point, with a search for lower electronic states, in the DFT code (96 atoms): 375 s on 8 vCPUs (AMD EPYC).", "r²SCAN single point, with a search for lower electronic states, in the DFT code, 9 runs (96 to 138 atoms): 217 to 508 s each on 16 vCPUs (AMD EPYC, AMD EPYC 9755, Intel Xeon, Intel Xeon 6975P-C).", "PBEsol stresses of the perfect crystal, for its lattice, in the DFT code (6 atoms): 51 s on 16 vCPUs (AMD EPYC).", "PBEsol single point, with a search for lower electronic states, in the DFT code, 2 runs (96 atoms): 158 to 196 s each on 8 vCPUs (AMD EPYC, Intel Xeon).", "RPBE stresses of the perfect crystal, for its lattice, in the DFT code (6 atoms): 49 s on 16 vCPUs (AMD EPYC).", "RPBE single point, with a search for lower electronic states, in the DFT code, 2 runs (96 atoms): 138 to 244 s each on 8 vCPUs (AMD EPYC, Intel Xeon).", "r²SCAN single point, with a search for lower electronic states, in the DFT code, 4 runs (138 atoms): 32 to 38 s each on one H100.", "PBEsol single point, with a search for lower electronic states, in the DFT code, 4 runs (138 atoms): 16 to 23 s each on one H100.", "RPBE single point, with a search for lower electronic states, in the DFT code, 4 runs (138 atoms): 19 to 23 s each on one H100.", "RPBE single point, with a search for lower electronic states, in the DFT code (138 atoms): 16 s on one H200.", "r²SCAN relaxation, 4 runs (138 atoms): 18 to 31 s each on one H100.", "r²SCAN single point, with a search for lower electronic states, in the DFT code (138 atoms): 51 s on one H200.", "PBEsol single point, with a search for lower electronic states, in the DFT code (138 atoms): 28 s on one H200."]}